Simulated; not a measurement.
{"formula": "Ni2FeTe6", "space_group": "C2/m", "property": "orbital make-up of the electronic states", "method": {"name": "r²SCAN+rVV10, with Löwdin's projections of the states", "program": "our DFT code", "known_error": "In our tests on 61 crystals, our DFT code and VASP agreed within 0.05 eV on a centre and 1 point on a share nine times in ten, but another choice of orbitals often changes a share by 10 to 60% of itself, and typically moves a centre by 0.1 eV, or by 0.3 for an early metal's d and 0.7 for a metal's p."}, "notes": ["Our DFT code projects the states on free atoms' orbitals, made orthogonal by Löwdin's method, and our own script averages over energy, so counts and shares are approximate.", "A shell's centre is the mean energy of the middle 80% of its filled states, over all its element's atoms, and its marks are the means around their 10% and 90% points. Its count includes its share of the bonds, so a formally empty shell has one too.", "Energies are from the Fermi level, and states are counted down to −12 eV, or −17 for Te 5s and Te 5p. A shell may have gaps between its marks, so its centre is a mean and needn't be a level. Weight in a distant band can pull a mark far out, and the centre too.", "Densities of states are of both spins, and are converged to about 5%, except beside narrow peaks and in dips. Those at the Fermi level are averaged over about 0.1 eV, so beside a steep edge they take in its tail.", "The rest of the states lies in shells that aren't named, such as most elements' outer s, or in no orbital, as between the atoms. Most metals' empty p shells aren't projected on, so their neighbours' counts and shares take in part of that weight.", "These states are calculated without spin–orbit coupling, which would split Te 5p.", "The remaining notes are on the crystal's structure and ground state.", "r²SCAN+rVV10 can give a metal moments that are too large, or that the real one lacks, and can choose the wrong order."], "structure": {"cell": {"a": 12.909, "b": 3.801, "c": 8.517, "beta": 96.96}, "sites": [["Ni", "4i", 0.3321, 0, 0.6683], ["Fe", "2a", 0, 0, 0], ["Te", "4i", 0.0323, 0, 0.3026], ["Te", "4i", 0.3017, 0, 0.3619], ["Te", "4i", 0.3631, 0, 0.9764]], "relaxed_in": "r²SCAN+rVV10", "starting_structure": "a calculated one from the Alexandria database"}, "values": {"filled_shells": {"Ni 3d": {"electrons_per_atom": 8.8, "centre_eV": -2.56, "lower_mark_eV": -4.0, "upper_mark_eV": -1.5}, "Fe 3d": {"electrons_per_atom": 6.9, "centre_eV": -2.24, "lower_mark_eV": -4.2, "upper_mark_eV": -0.5}, "Te 5s": {"electrons_per_atom": 1.9, "centre_eV": -11.74, "lower_mark_eV": -13.2, "upper_mark_eV": -7.7}, "Te 5p": {"electrons_per_atom": 4.2, "centre_eV": -3.52, "lower_mark_eV": -6.0, "upper_mark_eV": -1.0}}, "states_at_the_fermi_level_per_eV_per_atom": 0.43, "mean_states_per_eV_per_atom_in_ranges_from_the_fermi_level": {"−1.5 to 0 eV": 0.62, "−0.3 to 0 eV": 0.45, "0 to 0.3 eV": 0.51, "0 to 1.5 eV": 0.67}, "shares_at_the_fermi_level_percent": {"Te 5p": 56, "Ni 3d": 19, "Fe 3d": 18, "Te 5s": 3, "the rest": 4}, "states_at_the_fermi_level_per_eV_per_atom_of_its_element": {"Ni 3d": 0.37, "Fe 3d": 0.68, "Te 5s": 0.017, "Te 5p": 0.36}}, "ground_state": {"method": "r²SCAN+rVV10", "program": "our DFT code", "energy_above_hull_meV_per_atom": 31, "magnetic_order": "antiferromagnetic"}, "notes_on_the_results": {"notes": ["Within 1.5 eV of the Fermi level the density of states, per eV and atom and averaged over about 0.1 eV, is highest (0.91) at the lower end of that range. Within 1.5 eV of the Fermi level it is lowest (0.42) at −0.10 eV."]}, "run_times": {"this_property": ["Our DFT code, r²SCAN+rVV10 single point with density of states (18 atoms, 10×10×10 k-mesh, 18×18×18 k-mesh for the density of states, spin-polarised): 62 min on 16 vCPUs (Intel Xeon)."]}}